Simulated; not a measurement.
{"material": "Ca₀.₅Pb₀.₅HfO₃/LaScO₃ on Ca₀.₅Pb₀.₅HfO₃(001)", "family": "junctions of perovskite oxides", "design": {"substrate": "Ca0.5Pb0.5HfO3", "face": "001", "first": "Ca0.5Pb0.5HfO3", "second": "LaScO3"}, "junction": "Ca₀.₅Pb₀.₅HfO₃/LaScO₃ on Ca₀.₅Pb₀.₅HfO₃(001)", "structure": "perovskite", "substrate": "Ca₀.₅Pb₀.₅HfO₃", "face": "(001)", "method": {"program": "dft", "version": "0.2.0 for most permittivities and relaxations of superlattices", "settings": "PAW at 520 eV. Each layer is relaxed in r²SCAN as a strained bulk crystal. Its band edges are those of a dielectric-dependent hybrid, which is PBE0 with its share of exact exchange set once to the inverse of the layer's electronic permittivity in r²SCAN. r²SCAN adds the shifts from a finer k-mesh and from spin–orbit coupling. The potentials at the atoms of an r²SCAN superlattice line up the two layers, whose middles are held while the interfaces relax, and the barriers are the mean of its two interfaces'."}, "check_against_measurements": {"summary": "The barrier for holes was compared with five measured junctions (Schafranek et al., 2011; Treske et al., 2015; Baniecki et al., 2017; Kim et al., 2019; Hoffmann et al., 2026), which are too few for a verdict. Two of the five are photoemission values that their authors think 0.3 and 0.4 eV too small, and two more junctions were left out since laboratories disagree. Its mean error was 0.58 eV in a value, more than the measured values' mean size of 0.34 eV, and 0.43 eV in a change between two junctions, which beats predicting no change (0.73 eV) only through one of the five. Two barriers calculated as 1.1 eV were measured as 0.16 and 0.30 eV, and one calculated as −0.54 eV as 0.15 eV. HSE06, which hadn't been chosen beforehand, did better on the same five, with 0.37 eV in a value and 0.16 eV in a change. The barrier for electrons did worse than predicting no change, with a mean error of 1.2 eV on six junctions, whose values were derived from valence offsets and gaps, or from tunnelling fits that their authors call underestimates (Kim et al., 2017 and 2019; Cho et al., 2021). Alloys and the gaps are unchecked.", "properties": {"barrier for holes": {"bar": "missed, with too few cases, an error in a change of 0.43 eV, against a bar of 0.35 and 0.73 for predicting no change, and an error in a value of 0.58 eV, against a bar of 0.17", "least_change_taken_as_resolved": "0.75 eV"}}, "failed": {"barrier for electrons": "an error in a change of 0.83 eV, against a bar of 0.13 and 0.27 for predicting no change"}}, "warnings": "An alloy is one small ordered cell, the interfaces are undoped, and the atoms don't vibrate. Whether a layer could be grown, or would relax its strain, separate or take another structure, is untested. Each bulk layer keeps a centre of inversion, so a ferroelectric is calculated unpolarised. The superlattice's free planes can polarise. In five junctions with a titanate, barring their moves in the plane changed the r²SCAN line-up by up to 0.05 eV. Relaxed in the DFT code's r²SCAN, eleven alloys' lattice constants lay from 0.1% below to 0.8% above the interpolated ones, so an alloy's strains can be out by that much. Two B cations in equal amounts are in rock-salt order, whose gap may be far from a random alloy's. The layers share an AO plane at one interface and a BO₂ plane at the other, and the barriers are the mean of the two. Those planes leave no charge even where the cations' valences differ, so any electron gas is left out.", "definitions": "The barrier for electrons is the second layer's conduction edge less the first's, and that for holes is the first's valence edge less the second's. Of the four methods, the last is the result, and the only one that the check against measurements speaks of. The substrate only sets the lattice in the plane. Strain is positive under tension, against a lattice that in an alloy is interpolated linearly between calculated ones.", "barriers_from_the_first_layer_into_the_second_eV": {"r²SCAN": {"electrons": -0.061, "holes": 0.733}, "HSE06": {"electrons": 0.396, "holes": 1.008}, "dielectric-dependent hybrid": {"electrons": 0.389, "holes": 1.031}, "that hybrid with spin–orbit coupling": {"electrons": 0.758, "holes": 1.027}}, "calculated_alignment": "straddling (type I)", "layers": [{"material": "Ca₀.₅Pb₀.₅HfO₃", "is_an_ordered_model_of_an_alloy": true, "strains_along_the_cell_vectors_in_the_plane_percent": [0.0, 0.0], "principal_strains_in_the_plane_percent": [0.0, 0.0], "strain_along_the_growth_percent": 0.07, "mean_bonds_A": {"Hf–O": 2.086}, "mean_B_O_B_angles_degrees": {"in the plane": 152.7, "across the plane": 151.8}, "electronic_permittivity_r2scan": 4.85, "share_of_exact_exchange": 0.206, "orbitals_of_the_edges_r2scan": {"valence": {"O 2p": 0.745, "Pb 6s": 0.245}, "conduction": {"O 2s": 0.113, "O 2p": 0.12, "Hf 5s": 0.006, "Hf 6s": 0.02, "Hf 5d": 0.13, "Ca 4s": 0.089, "Pb 6p": 0.516}}, "gap_eV": {"r²SCAN": 3.768, "HSE06": 4.374, "dielectric-dependent hybrid": 4.755, "that hybrid with spin–orbit coupling": 4.387}, "structure_before_relaxing_A": {"symbols": ["O", "O", "O", "O", "O", "O", "O", "O", "O", "O", "O", "O", "Hf", "Hf", "Hf", "Hf", "Ca", "Pb", "Ca", "Pb"], "cell": [[5.727, 0.0, 0.0], [0.0, 5.727, 0.0], [0.0, 0.0, 8.1]], "positions": [[1.288575, 1.574925, -0.20248], [4.152075, 1.288575, 0.20248], [1.574925, 4.438425, -0.20248], [4.438425, 4.152075, 0.20248], [0.286378, 0.0, 2.025], [2.577122, 2.8635, 2.025], [1.288575, 1.574925, 4.25248], [4.152075, 1.288575, 3.84752], [1.574925, 4.438425, 4.25248], [4.438425, 4.152075, 3.84752], [-0.286378, 0.0, 6.075], [3.149878, 2.8635, 6.075], [0.0, 0.0, 0.0], [2.8635, 2.8635, 0.0], [0.0, 0.0, 4.05], [2.8635, 2.8635, 4.05], [2.8635, 0.0, 2.025], [0.0, 2.8635, 2.025], [2.8635, 0.0, 6.075], [0.0, 2.8635, 6.075]]}, "structure_after_relaxing_A": {"symbols": ["O", "O", "O", "O", "O", "O", "O", "O", "O", "O", "O", "O", "Hf", "Hf", "Hf", "Hf", "Ca", "Pb", "Ca", "Pb"], "cell": [[5.727, 0.0, 0.0], [0.0, 5.727, 0.0], [0.0, 0.0, 8.10531]], "positions": [[1.229906, 1.63272, 7.772751], [4.029849, 1.17041, 0.399396], [1.697151, 4.55659, 7.705914], [4.497094, 4.09428, 0.332559], [0.53761, 0.003711, 2.026328], [2.443192, 3.094659, 2.026328], [1.229906, 1.63272, 4.385214], [4.029849, 1.17041, 3.653259], [1.697151, 4.55659, 4.452052], [4.497094, 4.09428, 3.720096], [5.18939, -0.003711, 6.078983], [3.283808, 2.632341, 6.078983], [-0.0, -0.0, 0.0], [2.8635, 2.8635, 0.0], [-0.0, -0.0, 4.052655], [2.8635, 2.8635, 4.052655], [2.904306, -0.213137, 2.026328], [-0.057579, 2.742877, 2.026328], [2.822694, 0.213137, 6.078983], [0.057579, 2.984123, 6.078983]]}}, {"material": "LaScO₃", "is_an_ordered_model_of_an_alloy": false, "strains_along_the_cell_vectors_in_the_plane_percent": [-0.1, -0.1], "principal_strains_in_the_plane_percent": [-0.1, -0.1], "strain_along_the_growth_percent": -0.03, "mean_bonds_A": {"Sc–O": 2.103}, "mean_B_O_B_angles_degrees": {"in the plane": 149.3, "across the plane": 147.6}, "electronic_permittivity_r2scan": 4.64, "share_of_exact_exchange": 0.216, "orbitals_of_the_edges_r2scan": {"valence": {"O 2p": 0.96, "La 5p": 0.011, "La 5d": 0.019, "La 4f": 0.006}, "conduction": {"O 2p": 0.022, "Sc 3d": 0.63, "La 5d": 0.099, "La 4f": 0.248}}, "gap_eV": {"r²SCAN": 4.44, "HSE06": 5.778, "dielectric-dependent hybrid": 6.174, "that hybrid with spin–orbit coupling": 6.171}, "structure_before_relaxing_A": {"symbols": ["O", "O", "O", "O", "O", "O", "O", "O", "O", "O", "O", "O", "Sc", "Sc", "Sc", "Sc", "La", "La", "La", "La"], "cell": [[5.727, 0.0, 0.0], [0.0, 5.727, 0.0], [0.0, 0.0, 8.112095]], "positions": [[1.288575, 1.574925, -0.20282], [4.152075, 1.288575, 0.20282], [1.574925, 4.438425, -0.20282], [4.438425, 4.152075, 0.20282], [0.286326, 0.0, 2.028024], [2.577174, 2.8635, 2.028024], [1.288575, 1.574925, 4.258867], [4.152075, 1.288575, 3.853228], [1.574925, 4.438425, 4.258867], [4.438425, 4.152075, 3.853228], [-0.286326, 0.0, 6.084071], [3.149826, 2.8635, 6.084071], [0.0, 0.0, 0.0], [2.8635, 2.8635, 0.0], [0.0, 0.0, 4.056048], [2.8635, 2.8635, 4.056048], [2.8635, 0.0, 2.028024], [0.0, 2.8635, 2.028024], [2.8635, 0.0, 6.084071], [0.0, 2.8635, 6.084071]]}, "structure_after_relaxing_A": {"symbols": ["O", "O", "O", "O", "O", "O", "O", "O", "O", "O", "O", "O", "Sc", "Sc", "Sc", "Sc", "La", "La", "La", "La"], "cell": [[5.727, 0.0, 0.0], [0.0, 5.727, 0.0], [0.0, 0.0, 8.104469]], "positions": [[1.180327, 1.689586, 7.680962], [4.043827, 1.173914, 0.423507], [1.683173, 4.553086, 7.680962], [4.546673, 4.037414, 0.423507], [0.561601, 0.173737, 2.026117], [2.301899, 3.037237, 2.026117], [1.180327, 1.689586, 4.475741], [4.043827, 1.173914, 3.628728], [1.683173, 4.553086, 4.475741], [4.546673, 4.037414, 3.628728], [5.165399, -0.173737, 6.078352], [3.425101, 2.689763, 6.078352], [0.0, 0.0, -0.0], [2.8635, 2.8635, -0.0], [0.0, 0.0, 4.052235], [2.8635, 2.8635, 4.052235], [2.918711, -0.228396, 2.026117], [-0.055211, 2.635104, 2.026117], [2.808289, 0.228396, 6.078352], [0.055211, 3.091896, 6.078352]]}}], "superlattice": {"thicknesses_A": {"Ca₀.₅Pb₀.₅HfO₃": 22.3, "LaScO₃": 26.3}, "atoms_held": [1, 3, 6, 8, 11, 14, 17, 20, 23, 26, 29, 31, 34, 36, 39, 42, 45, 48, 51, 53, 56, 59, 63, 66, 70, 73, 76, 79, 82, 85, 89, 92, 95, 98, 102, 105, 108, 111, 115, 118], "structure_before_relaxing_A": {"symbols": ["O", "O", "O", "O", "O", "O", "O", "O", "O", "O", "O", "O", "O", "O", "O", "O", "O", "O", "O", "O", "O", "O", "O", "O", "O", "O", "O", "O", "O", "O", "O", "O", "O", "Hf", "Hf", "Hf", "Hf", "Hf", "Hf", "Hf", "Hf", "Hf", "Hf", "Hf", "Ca", "Ca", "Ca", "Pb", "Pb", "Pb", "Ca", "Ca", "Pb", "Pb", "Pb", "O", "O", "O", "O", "O", "O", "O", "O", "O", "O", "O", "O", "O", "O", "O", "O", "O", "O", "O", "O", "O", "O", "O", "O", "O", "O", "O", "O", "O", "O", "O", "O", "O", "O", "O", "O", "O", "O", "O", "Sc", "Sc", "Sc", "Sc", "Sc", "Sc", "Sc", "Sc", "Sc", "Sc", "Sc", "Sc", "Sc", "La", "La", "La", "La", "La", "La", "La", "La", "La", "La", "La", "La", "La"], "cell": [[5.727, 0.0, 0.0], [0.0, 5.727, 0.0], [0.0, 0.0, 48.629127]], "positions": [[1.229906, 1.63272, 48.296568], [1.229906, 1.63272, 7.772751], [1.229906, 1.63272, 15.878061], [4.029849, 1.17041, 8.504706], [4.029849, 1.17041, 16.610016], [1.697151, 4.55659, 48.22973], [1.697151, 4.55659, 7.705914], [1.697151, 4.55659, 15.811224], [4.497094, 4.09428, 8.437869], [4.497094, 4.09428, 16.543179], [0.53761, 0.003711, 2.026328], [0.53761, 0.003711, 10.131638], [0.53761, 0.003711, 18.236948], [2.443192, 3.094659, 2.026328], [2.443192, 3.094659, 10.131638], [2.443192, 3.094659, 18.236948], [1.229906, 1.63272, 4.385214], [1.229906, 1.63272, 12.490524], [1.229906, 1.63272, 20.595834], [4.029849, 1.17041, 3.653259], [4.029849, 1.17041, 11.758569], [4.029849, 1.17041, 19.863879], [1.697151, 4.55659, 4.452052], [1.697151, 4.55659, 12.557362], [1.697151, 4.55659, 20.662672], [4.497094, 4.09428, 3.720096], [4.497094, 4.09428, 11.825406], [4.497094, 4.09428, 19.930716], [5.18939, 5.723289, 6.078983], [5.18939, 5.723289, 14.184293], [3.283808, 2.632341, 6.078983], [3.283808, 2.632341, 14.184293], [3.283808, 2.632341, 22.289603], [0.0, 0.0, -0.0], [0.0, 0.0, 8.10531], [0.0, 0.0, 16.21062], [2.8635, 2.8635, 8.10531], [2.8635, 2.8635, 16.21062], [0.0, 0.0, 4.052655], [0.0, 0.0, 12.157965], [0.0, 0.0, 20.263275], [2.8635, 2.8635, 4.052655], [2.8635, 2.8635, 12.157965], [2.8635, 2.8635, 20.263275], [2.904306, 5.513863, 2.026328], [2.904306, 5.513863, 10.131638], [2.904306, 5.513863, 18.236948], [5.669421, 2.742877, 2.026328], [5.669421, 2.742877, 10.131638], [5.669421, 2.742877, 18.236948], [2.822694, 0.213137, 6.078983], [2.822694, 0.213137, 14.184293], [0.057579, 2.984123, 6.078983], [0.057579, 2.984123, 14.184293], [0.057579, 2.984123, 22.289603], [1.180327, 1.689586, 23.892213], [1.180327, 1.689586, 31.996682], [1.180327, 1.689586, 40.101151], [4.043827, 1.173914, 24.739227], [4.043827, 1.173914, 32.843696], [4.043827, 1.173914, 40.948165], [4.043827, 1.173914, 0.423507], [1.683173, 4.553086, 23.892213], [1.683173, 4.553086, 31.996682], [1.683173, 4.553086, 40.101151], [4.546673, 4.037414, 24.739227], [4.546673, 4.037414, 32.843696], [4.546673, 4.037414, 40.948165], [4.546673, 4.037414, 0.423507], [0.561601, 0.173737, 26.341837], [0.561601, 0.173737, 34.446306], [0.561601, 0.173737, 42.550775], [2.301899, 3.037237, 26.341837], [2.301899, 3.037237, 34.446306], [2.301899, 3.037237, 42.550775], [1.180327, 1.689586, 28.791461], [1.180327, 1.689586, 36.89593], [1.180327, 1.689586, 45.000399], [4.043827, 1.173914, 27.944448], [4.043827, 1.173914, 36.048917], [4.043827, 1.173914, 44.153386], [1.683173, 4.553086, 28.791461], [1.683173, 4.553086, 36.89593], [1.683173, 4.553086, 45.000399], [4.546673, 4.037414, 27.944448], [4.546673, 4.037414, 36.048917], [4.546673, 4.037414, 44.153386], [5.165399, 5.553263, 22.289603], [5.165399, 5.553263, 30.394072], [5.165399, 5.553263, 38.498541], [5.165399, 5.553263, 46.60301], [3.425101, 2.689763, 30.394072], [3.425101, 2.689763, 38.498541], [3.425101, 2.689763, 46.60301], [0.0, 0.0, 24.31572], [0.0, 0.0, 32.420189], [0.0, 0.0, 40.524658], [2.8635, 2.8635, 24.31572], [2.8635, 2.8635, 32.420189], [2.8635, 2.8635, 40.524658], [2.8635, 2.8635, -0.0], [0.0, 0.0, 28.367955], [0.0, 0.0, 36.472424], [0.0, 0.0, 44.576893], [2.8635, 2.8635, 28.367955], [2.8635, 2.8635, 36.472424], [2.8635, 2.8635, 44.576893], [2.918711, 5.498604, 26.341837], [2.918711, 5.498604, 34.446306], [2.918711, 5.498604, 42.550775], [5.671789, 2.635104, 26.341837], [5.671789, 2.635104, 34.446306], [5.671789, 2.635104, 42.550775], [2.808289, 0.228396, 22.289603], [2.808289, 0.228396, 30.394072], [2.808289, 0.228396, 38.498541], [2.808289, 0.228396, 46.60301], [0.055211, 3.091896, 30.394072], [0.055211, 3.091896, 38.498541], [0.055211, 3.091896, 46.60301]]}, "structure_after_relaxing_A": {"symbols": ["O", "O", "O", "O", "O", "O", "O", "O", "O", "O", "O", "O", "O", "O", "O", "O", "O", "O", "O", "O", "O", "O", "O", "O", "O", "O", "O", "O", "O", "O", "O", "O", "O", "Hf", "Hf", "Hf", "Hf", "Hf", "Hf", "Hf", "Hf", "Hf", "Hf", "Hf", "Ca", "Ca", "Ca", "Pb", "Pb", "Pb", "Ca", "Ca", "Pb", "Pb", "Pb", "O", "O", "O", "O", "O", "O", "O", "O", "O", "O", "O", "O", "O", "O", "O", "O", "O", "O", "O", "O", "O", "O", "O", "O", "O", "O", "O", "O", "O", "O", "O", "O", "O", "O", "O", "O", "O", "O", "O", "Sc", "Sc", "Sc", "Sc", "Sc", "Sc", "Sc", "Sc", "Sc", "Sc", "Sc", "Sc", "Sc", "La", "La", "La", "La", "La", "La", "La", "La", "La", "La", "La", "La", "La"], "cell": [[5.727, 0.0, 0.0], [0.0, 5.727, 0.0], [0.0, 0.0, 48.629127]], "positions": [[1.17943, 1.615105, 48.156606], [1.229906, 1.63272, 7.772751], [1.228347, 1.6386, 15.872549], [4.029849, 1.17041, 8.504706], [4.033148, 1.174472, 16.608265], [1.591674, 4.486899, 48.150014], [1.697151, 4.55659, 7.705914], [1.702103, 4.5624, 15.80974], [4.497094, 4.09428, 8.437869], [4.499066, 4.097553, 16.547578], [0.539512, -0.036889, 2.02873], [0.53761, 0.003711, 10.131638], [0.548114, 0.022156, 18.223855], [2.431776, 3.117684, 2.040056], [2.443192, 3.094659, 10.131638], [2.425902, 3.087622, 18.223791], [1.237908, 1.625635, 4.390181], [1.229906, 1.63272, 12.490524], [1.256699, 1.615335, 20.625032], [4.022403, 1.154727, 3.669276], [4.029849, 1.17041, 11.758569], [4.026295, 1.179539, 19.873368], [1.700619, 4.559264, 4.456486], [1.697151, 4.55659, 12.557362], [1.697561, 4.569947, 20.623819], [4.513298, 4.088028, 3.711088], [4.497094, 4.09428, 11.825406], [4.460665, 4.137864, 19.875639], [5.187501, 5.716269, 6.081177], [5.18939, 5.723289, 14.184293], [3.287833, 2.63825, 6.081763], [3.283808, 2.632341, 14.184293], [3.288476, 2.697554, 22.269527], [-0.034651, 0.017205, 0.05069], [0.0, 0.0, 8.10531], [0.003085, 0.005193, 16.204689], [2.8635, 2.8635, 8.10531], [2.863908, 2.86456, 16.206354], [-0.001564, 0.010271, 4.068528], [0.0, 0.0, 12.157965], [-0.004699, 0.004407, 20.241583], [2.86627, 2.856704, 4.039373], [2.8635, 2.8635, 12.157965], [2.865581, 2.878408, 20.252443], [2.897728, 5.491268, 2.073993], [2.904306, 5.513863, 10.131638], [2.909728, 5.511316, 18.224811], [5.69447, 2.81797, 1.995386], [5.669421, 2.742877, 10.131638], [5.669724, 2.756106, 18.228843], [2.820065, 0.217609, 6.077038], [2.822694, 0.213137, 14.184293], [0.058943, 2.991754, 6.075867], [0.057579, 2.984123, 14.184293], [0.057182, 2.932752, 22.432674], [1.228249, 1.644964, 24.002709], [1.180327, 1.689586, 31.996682], [1.177427, 1.690221, 40.104457], [4.060509, 1.174169, 24.72086], [4.043827, 1.173914, 32.843696], [4.040876, 1.172336, 40.947788], [3.941594, 1.048798, 0.341535], [1.767714, 4.612109, 24.00357], [1.683173, 4.553086, 31.996682], [1.681866, 4.553291, 40.101392], [4.543203, 4.049404, 24.78019], [4.546673, 4.037414, 32.843696], [4.544684, 4.037134, 40.951683], [4.560056, 4.011447, 0.243479], [0.543549, 0.159155, 26.362775], [0.561601, 0.173737, 34.446306], [0.556031, 0.169157, 42.546487], [2.312724, 3.027082, 26.364162], [2.301899, 3.037237, 34.446306], [2.302011, 3.037688, 42.547666], [1.179077, 1.687686, 28.793762], [1.180327, 1.689586, 36.89593], [1.173779, 1.683966, 44.977172], [4.044535, 1.169485, 27.957826], [4.043827, 1.173914, 36.048917], [4.040764, 1.167869, 44.148184], [1.686853, 4.55154, 28.800094], [1.683173, 4.553086, 36.89593], [1.674037, 4.547263, 44.987821], [4.555199, 4.024772, 27.967245], [4.546673, 4.037414, 36.048917], [4.550412, 4.028331, 44.179738], [5.216627, 5.733417, 22.26239], [5.164567, 5.551846, 30.40289], [5.165399, 5.553263, 38.498541], [5.184061, 5.595994, 46.611565], [3.425696, 2.686295, 30.402881], [3.425101, 2.689763, 38.498541], [3.397491, 2.672468, 46.598706], [0.015037, -0.037248, 24.338907], [0.0, 0.0, 32.420189], [-0.003174, -0.000354, 40.520858], [2.870407, 2.868767, 24.353495], [2.8635, 2.8635, 32.420189], [2.862349, 2.862748, 40.523105], [2.85856, 2.843523, 0.02455], [-0.002757, -0.008079, 28.380608], [0.0, 0.0, 36.472424], [0.001389, 0.000486, 44.562883], [2.869479, 2.862896, 28.381569], [2.8635, 2.8635, 36.472424], [2.854063, 2.85426, 44.577488], [2.91074, 5.502829, 26.348539], [2.918711, 5.498604, 34.446306], [2.913446, 5.495987, 42.54872], [5.682875, 2.616927, 26.364623], [5.671789, 2.635104, 34.446306], [5.670768, 2.634419, 42.549485], [2.826018, 0.211894, 22.375786], [2.808919, 0.227824, 30.397941], [2.808289, 0.228396, 38.498541], [2.798714, 0.212491, 46.609655], [0.054851, 3.089843, 30.39639], [0.055211, 3.091896, 38.498541], [0.0303, 3.087417, 46.572831]]}}, "run_times": ["r²SCAN relaxation of a strained layer in the DFT code, 4 runs (20 atoms): 40 to 114 s each on 16 vCPUs (AMD EPYC, Intel Xeon).", "r²SCAN bands and permittivity of a strained layer in the DFT code, 2 runs (20 atoms): 97 to 180 s each on 16 vCPUs (AMD EPYC, Intel Xeon).", "r²SCAN, HSE06, dielectric-dependent hybrid and spin–orbit levels of a strained layer in the DFT code, 2 runs (20 atoms): 209 to 285 s each on 16 vCPUs (AMD EPYC, Intel Xeon).", "r²SCAN relaxation of the superlattice (120 atoms): 329 s on 16 vCPUs (AMD EPYC)."]}